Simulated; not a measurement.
{"formula": "AgAlS2", "space_group": "I-42d", "property": "an insulator's quasiparticle gap, as photoemission measures it", "method": {"name": "G₀W₀, starting from the crystal as relaxed in r²SCAN", "program": "dft", "settings": {"start": "r²SCAN"}, "as_run": ["G₀W₀ from r²SCAN, by the DFT code, on the structure that r²SCAN relaxed in the DFT code, with the screening's full dependence on frequency and without spin–orbit coupling or phonons."], "by_quantity": ["band gap, least direct gap: G₀W₀ from r²SCAN"], "in_general": "One step of many-body perturbation theory corrects a starting functional's band edges for screened exchange and correlation. Excitons, phonons and spin–orbit coupling, which usually lower absorption edges, are left out. Started from r²SCAN it averaged 0.1 eV above 24 simple solids' measured gaps, and started from HSE06 0.3, scattering by 0.2. Those tests extrapolated the basis, where this calculation takes the DFT code's correction for it, and their errors needn't hold where compact d or f levels form a band edge. The DFT code calculates the quasiparticle levels. Our own scripts extrapolate them in k-points, apply the DFT code's correction for the incomplete basis, interpolate the corrections onto the crystal's denser bands, and for heavy atoms may estimate spin–orbit coupling from its effect in r²SCAN."}, "notes": ["G₀W₀ from r²SCAN, by the DFT code, on the structure that r²SCAN relaxed in the DFT code, with the screening's full dependence on frequency and without spin–orbit coupling or phonons."], "caution": "Some of these results are doubtful; see the notes after them.", "values": {"band_gap_by_G₀W₀_from_r²SCAN_in_eV": 3.65, "least_direct_gap_by_G₀W₀_from_r²SCAN_in_eV": 3.65, "excess_of_the_least_direct_gap_over_the_band_gap_by_G₀W₀_from_r²SCAN_in_eV": 0}, "structure": {"cell": {"a": 5.732, "c": 10.34}, "sites": [["Ag", "4a", 0, 0, 0], ["Al", "4b", 0, 0, 0.5], ["S", "8d", 0.2953, 0.25, 0.125]], "relaxed_in": "r²SCAN", "starting_structure": "a measured one from the Crystallography Open Database"}, "notes_on_the_results": {"notes": ["Band gap by G₀W₀: 3.65 eV, direct, at Γ. Other k-points, in another valley or along a flat band, lie so near an edge in energy that whether the gap is direct is too close to tell. Taken at face value, the valence band is about as high at a point near k = (0.57, 0, 0) as at Γ. In r²SCAN the valence-band top is at a point near k = (0.57, 0, 0), where G₀W₀'s band is too near its own top to tell which is higher. Here k is in the reciprocal axes of the conventional cell.", "In r²SCAN, G₀W₀'s two edge states lie 2.52 eV apart. With bare exact exchange in place of r²SCAN's exchange and correlation they would lie 10.0 eV apart, so screening takes back 6.3 eV. The quasiparticles' weights Z are 0.77 at the top and 0.81 at the bottom.", "Convergence: 32 k-points, with the screening and the empty bands cut off at 100 eV, give an unconverged 3.25 eV between the final edge states. Extrapolating the mesh, from 16 and 32 points, changes that by +0.02 eV. The DFT code's own correction for the incomplete basis, taken from two further runs on that finer mesh, one without it and one with it and with the program's own choice of bands and screening cutoff, changes those states' separation by +0.38 eV. The numerical error is about ±0.25 eV, mostly from the basis. That error's share from the basis isn't measured for this crystal, but is taken as 40% of the correction, and at least 0.25 eV.", "The compact d levels of Ag converge very slowly with the basis in GW, so where they form a band edge, the gap rests on the DFT code's correction for that basis, and may be off by a few tenths of an eV. Spin–orbit coupling changes r²SCAN's gap by under 0.02 eV."], "on_the_method": {"caveats": ["The compact d levels of Ag converge very slowly with the basis in GW, so where they form a band edge, the gap rests on the DFT code's correction for that basis, and may be off by a few tenths of an eV.", "The numerical error is about ±0.25 eV, mostly from the basis. That error's share from the basis isn't measured for this crystal, but is taken as 40% of the correction, and at least 0.25 eV."], "uncertainty_of_the_calculation": {"band gap": "0.25 eV"}}}, "run_times": {"this_calculation": ["G₀W₀@r²SCAN quasiparticle energies with their ground state, 2 runs (8 atoms, 420 bands, 100 eV screening cutoff): 15 s (16 k-points) and 26 s (32 k-points) on 4 vCPUs (Intel Xeon).", "G₀W₀@r²SCAN quasiparticle energies without the basis correction, with their ground state (8 atoms, 32 k-points, 420 bands, 100 eV screening cutoff): 32 s on 4 vCPUs (Intel Xeon).", "G₀W₀@r²SCAN quasiparticle energies with the basis correction, with their ground state (8 atoms, 32 k-points, 257 bands, 101 eV screening cutoff): 1.9 min on 4 vCPUs (Intel Xeon).", "r²SCAN single point with band energies, 2 runs (8 atoms, 75 k-points): 6 s (bands at 1 k-point) and 7 s (bands at 5 k-points) on 4 vCPUs (Intel Xeon).", "r²SCAN+SOC single point with band energies (8 atoms, 75 k-points, with a search for the band edges over many further k-points): 9 s on 16 vCPUs (AMD EPYC).", "Together these used 16 vCPU-minutes."]}}